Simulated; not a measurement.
{"formula": "TlV2S4", "space_group": "Imm2", "property": "Bader charges", "method": {"name": "r²SCAN, with Bader's analysis of the density", "program": "our DFT code", "known_error": "In our tests on over 100 crystals, our DFT code's and VASP's mean charges of an element differed by 0.01 e in the median, and by about 0.3 e at most, in perchlorates, where our DFT code's match a calculation with all the electrons."}, "notes": ["A Bader charge is not an oxidation state: in a salt it's usually smaller, and in an alloy it also counts how the atoms share the space.", "Our own script averages the atoms' charges, and gives any maximum of the density on a bond between two like atoms of a non-metal or metalloid to those atoms.", "The values leave out spin–orbit coupling.", "The remaining notes are on the crystal's structure and ground state.", "The ground state's two gaps alone don't show whether spin–orbit coupling has inverted the bands.", "r²SCAN can choose the wrong magnetic order, or give one to a crystal that really has none."], "caution": "The crystal's structure or ground state is in some doubt; see the notes after the results.", "structure": {"cell": {"a": 3.266, "b": 16.091, "c": 5.594}, "sites": [["Tl", "2a", 0, 0, 0], ["V", "4d", 0, 0.25, 0.0113], ["S", "4d", 0, 0.1595, 0.677], ["S", "4d", 0, 0.3401, 0.679]], "relaxed_in": "r²SCAN", "starting_structure": "a calculated one, made by putting other elements into a structure from the Materials Project or the Crystallography Open Database and relaxing it with the learned potential PET-OMat"}, "values": {"mean_charges_e": {"Tl": 0.64, "V": 1.49, "S": -0.9}, "mean_basin_volumes_Å3": {"Tl": 30.3, "V": 9.2, "S": 23.4}}, "ground_state": {"method": "r²SCAN", "program": "our DFT code", "energy_above_hull_meV_per_atom": 31, "magnetic_order": "antiferromagnetic"}, "notes_on_the_results": {"notes": ["The basins leave out 3% of the cell, where the density is under 0.001 electrons per bohr³.", "The remaining notes are on the crystal's structure and ground state.", "In its magnetic order, a distortion strains the crystal by up to 0.2% and shifts atoms by up to 0.02 Å, which is averaged out in the structure that is given.", "Calculated moments can open a gap as narrow as this crystal's in one that is really a metal, as r²SCAN's do in TaSe₂, though a real gap may also be wider."]}, "run_times": {"this_property": ["Our DFT code, r²SCAN single point with Bader charges (14 atoms, 480 k-points, spin-polarised): 76 s on 16 vCPUs (Intel Xeon)."]}}